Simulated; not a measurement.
{"formula": "Li3Nd2SmTe6", "space_group": "C2/m", "property": "band gap", "method": {"name": "HSE06, without phonons or spin–orbit coupling, but for the values that name the coupling", "program": "our DFT code", "known_error": "In our tests on six semiconductors with 4f electrons in the core, HSE06's gap was narrower than the measured one, mostly an edge of absorption, by 0.35 eV on average and by up to 0.6."}, "notes": ["Real 4f levels can lie within the gap, and absorb light below it.", "Coordinates of k are in the reciprocal axes of the conventional cell.", "The remaining notes are on the crystal's structure and ground state.", "Nd and Sm are calculated as trivalent, with their 4f electrons held in the core, so those moments and levels are left out. Their PAW files are pslibrary's, regenerated with an added f projector that was set by agreement with VASP.", "Sm's empty 4f level may really lie below the conduction band, and narrow the gap.", "The ground state's values with spin–orbit coupling are our DFT code's without it, plus the changes that VASP finds in r²SCAN, since our DFT code can't add it with our PAW files that hold 4f electrons in the core."], "caution": "The crystal's structure or ground state is in some doubt; see the notes after the results.", "values": {"band_gap_eV": 1.33, "gap_type": "indirect", "valence_top_at": "Γ", "conduction_bottom_at": "zone-boundary point k = (0, 1, 0)", "least_direct_gap_eV": 2.03, "least_direct_gap_at": "zone-boundary point k = (0.5, 0.5, −0.5)", "band_gap_with_spin_orbit_eV": 1.09, "least_direct_gap_with_spin_orbit_eV": 1.96}, "structure": {"cell": {"a": 7.661, "b": 13.268, "c": 7.5, "beta": 109.85}, "sites": [["Li", "2a", 0, 0, 0], ["Li", "4g", 0, 0.3334, 0], ["Nd", "4h", 0, 0.1667, 0.5], ["Sm", "2d", 0, 0.5, 0.5], ["Te", "4i", 0.2565, 0, 0.7607], ["Te", "8j", 0.2479, 0.1651, 0.2387]], "relaxed_in": "r²SCAN+rVV10", "starting_structure": "a calculated one from the Alexandria database"}, "ground_state": {"method": "r²SCAN+rVV10", "program": "our DFT code", "energy_above_hull_meV_per_atom": 3, "band_gap_eV": 1.02, "band_gap_with_spin_orbit_eV": 0.78, "magnetic_order_without_4f_moments": "none"}, "notes_on_the_results": {"notes": ["The gap with spin–orbit coupling is HSE06's, less the 0.24 eV that the coupling takes from the gap in VASP's r²SCAN on this structure. That is only an estimate, and may be too wide, since VASP's band edges weren't searched for. The least direct gap with it is estimated in the same way. The coupling can't be added in our DFT code, since our PAW files with 4f electrons in the core are only scalar-relativistic.", "The remaining notes are on the crystal's structure and ground state.", "The ground state's band edges weren't searched for again with spin–orbit coupling, so its gap with that may be too wide."]}, "run_times": {"this_property": ["Our DFT code, HSE06 single point with band energies (12 atoms, 36 k-points, bands at 2 k-points): 81 s on 16 vCPUs (AMD EPYC)."]}}